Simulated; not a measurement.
{"molecule": "SbO", "what": "The cross section and rate for the ionisation of antimony monoxide by electrons, with its polarisability, in the gas", "formula": "OSb", "about": "Each species is calculated as one molecule in vacuum, in its lowest form found. Molecules are chosen to fill series, and some have never been made.", "series": ["The ions of MO, in the gas", "The ions of SbOFₙ, in the gas", "The ions of SbOClₙ, in the gas", "The ions of SbOBrₙ, in the gas", "The ions of SbO(OH)ₙ, in the gas"], "method": {"structure": "The lowest form found of the neutral, a doublet, from starts that the learned potential OrbMol-v2 proposed. It was relaxed in ωB97X-D3(BJ), in PySCF.", "cross_section": "The binary-encounter-Bethe (BEB) model of Kim and Rudd (Phys. Rev. A 50, 3954), a formula with no fitted constant, on the binding and kinetic energies of Hartree–Fock orbitals from PySCF 2.15.1. Those are in def2-TZVP. The level with the largest share (93%) of the orbital that ωB97X-D3(BJ)'s ion lacks is moved to ωB97M-V's vertical ionisation energy, as is any that lies above that, and the others keep Hartree–Fock's energies, which are often too deep. The rates depend strongly on those levels, so they're rougher than the peak. It's the total over all the ions that a collision gives, but leaves out excitation followed by autoionisation. Orbitals of like energies are listed together. Atoms beyond Ne have that basis uncontracted, and SBKJC core potentials, after Huo and Kim (Chem. Phys. Lett. 319, 576). Ionisation from those cores is left out.", "on_G₀W₀'s_levels": "The same sum, on ωB97X-D3(BJ)'s orbitals in that basis, with their binding energies from PySCF's G₀W₀ (density-fitted, by analytic continuation), and with no level moved. Each estimates a band of the photoelectron spectrum, without spin–orbit coupling, though beyond about 20 eV a real band often breaks up into satellites. Levels that DFT puts deeper than 40 eV only keep DFT's energies, and are marked so. A level's make-up is Löwdin's, in the free atoms' orbitals. Each spin has levels of its own, which only roughly stand for the ion's multiplets.", "dipole_and_polarisability": "ωB97M-V without its VV10 term, in PySCF, with all electrons in x2c-TZVPPall and diffuse functions. The polarisability is the electronic part alone, from the dipole in small static fields."}, "checks_against_measurements": ["On 13 measured peak cross sections of main-group molecules (etchants, CO2 and halides of Si, Ga, Ge and Sn), BEB on Hartree–Fock's levels is off by a mean of 1.54 Å² (20.6%), and it misses the limits that were set beforehand (20% in values, 50% in their differences, and 85% of those with the right sign). Its mean signed error is -9.8%, and its largest is 3.71 Å². Its differences between related molecules are 38% off, and 10 of the 11 that are clearly not zero have the right sign. On those 13, BEB on G₀W₀'s levels is off by 22.7%, and misses the limits too. On 7 more (alcohols, oxides of nitrogen and C2H2), which are too few to judge, the two are off by 12.5% and 20.6%, or 16.1% and 19.5% with a rough value for SiMe4.", "The rates, and the cross sections away from the peak, aren't checked.", "On 240 measured photoelectron bands up to 20 eV, of 50 small closed-shell molecules with no metal (matched in order), G₀W₀ is off by a mean of 0.24 eV (1.6%) and at most 1.0 eV, which passes the limit of 3% that was set beforehand. On 58 measured first bands of closed shells, many with heavy atoms, G₀W₀ is off by a mean of 0.15 eV (1.3%) and at most 0.5 eV, which passes the limit of 3% that was set beforehand. Radicals' aren't checked.", "On 16 measured polarisabilities (of hydrides, halides, three metallocenes and OsO4), ωB97M-V is off by a mean of 0.31 Å³ (3.6%), which passes the limit of 6% that was set beforehand, as do its trends. It had no case like this one, so this counts as unchecked."], "vertical_ionisation_energy_eV": {"ωB97M-V": 8.18, "PBE0-D3(BJ)": 8.23, "r²SCAN-D4": 8.21, "B2GP-PLYP-D3(BJ)": 7.91, "CCSD(T)": 7.93}, "Hartree–Fock_orbitals_[binding_eV,kinetic_eV,electrons]": [[8.5, 19.5, 1, "moved to the ionisation energy"], [11.5, 46.1, 2], [11.8, 45.1, 1], [11.9, 37.1, 1], [12.6, 43.1, 1], [13.9, 53.4, 1], [17.2, 27.7, 1], [18.7, 22.9, 1], [32.8, 71.3, 1], [33.7, 73.4, 1], [558.7, 794.7, 2]], "BEB_cross_section_Å²": {"10 eV": 0.264, "12 eV": 0.577, "15 eV": 1.46, "20 eV": 2.77, "30 eV": 4.47, "50 eV": 5.66, "70 eV": 5.82, "100 eV": 5.56, "200 eV": 4.32, "500 eV": 2.5, "1000 eV": 1.51}, "its_peak": {"eV": 67, "Å²": 5.83}, "BEB_rate_coefficient_for_Maxwellian_electrons_m³_per_s": {"kT = 2 eV": {"value": 3.3e-16, "with_the_methods'_highest_and_lowest_ionisation_energies": [3.3e-16, 3.9e-16]}, "kT = 3 eV": {"value": 2.1e-15, "with_the_methods'_highest_and_lowest_ionisation_energies": [2e-15, 2.3e-15]}, "kT = 5 eV": {"value": 1.1e-14, "with_the_methods'_highest_and_lowest_ionisation_energies": [1.1e-14, 1.1e-14]}, "kT = 10 eV": {"value": 4.8e-14, "with_the_methods'_highest_and_lowest_ionisation_energies": [4.7e-14, 4.9e-14]}}, "on_G₀W₀'s_levels": {"G₀W₀_levels_[binding_eV,kinetic_eV,electrons,make-up]": [[8.0, 23.8, 1, "77% Sb 5p, 21% O 2p"], [10.7, 46.4, 1, "77% O 2p, 22% Sb 5p"], [11.3, 46.0, 2, "75% O 2p, 24% Sb 5p"], [11.4, 44.3, 1, "61% O 2p, 20% Sb 5p"], [11.8, 48.3, 2, "72% O 2p"], [16.2, 24.7, 1, "67% Sb 5s, 20% O 2p"], [17.0, 22.6, 1, "71% Sb 5s"], [27.7, 72.2, 2, "80% O 2s"], [522.5, 794.0, 2, "100% O 1s", "DFT's"]], "BEB_cross_section_Å²": {"8 eV": 0.00427, "10 eV": 0.282, "12 eV": 0.688, "15 eV": 1.7, "20 eV": 3.15, "30 eV": 4.95, "50 eV": 6.22, "70 eV": 6.38, "100 eV": 6.08, "200 eV": 4.71, "500 eV": 2.72, "1000 eV": 1.64}, "its_peak": {"eV": 66, "Å²": 6.39}, "BEB_rate_coefficient_for_Maxwellian_electrons_m³_per_s": {"kT = 2 eV": 3.9e-16, "kT = 3 eV": 2.4e-15, "kT = 5 eV": 1.2e-14, "kT = 10 eV": 5.3e-14}, "agreement": "Its first level, at 7.97 eV, is 1% below ωB97M-V's vertical ionisation energy without its spin–orbit shift. Its peak is 10% above that on Hartree–Fock's levels, and its rate at kT = 3 eV is 15% above theirs."}, "in_ωB97M-V": {"dipole_moment_D": 3.68, "mean_polarisability_Å³": 6.39}, "atoms_in_ωB97X-D3(BJ)_Å": "Sb 0.000 0.000 0.000; O -1.645 -0.431 0.584", "run_times": ["ωB97X-D3(BJ) relaxations of a neutral species, with its vibrations, and its single points in four functionals and with spin–orbit coupling, and its ions at that structure, its Hartree–Fock orbitals and its dipole in small fields, in PySCF (2 atoms): 111 s on 4 vCPUs (AMD EPYC).", "ωB97X-D3(BJ) single points of a neutral and its cation, with the neutral's Hartree–Fock orbitals and G0W0 levels, in PySCF (2 atoms): 16 s on 4 vCPUs (AMD EPYC)."]}